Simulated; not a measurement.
{"formula": "BiMn2O5", "space_group": "Pbam", "property": "the thermal expansion, the Grüneisen parameter, and the volume and bulk modulus when warm", "method": {"name": "quasi-harmonic phonons, starting from the crystal as relaxed in r²SCAN+U (U = 1.7 eV on Mn)", "program": "The DFT code; the learned potential PET-OMat", "settings": {"functional": "r2SCAN+U", "axes": false}, "run_in": "r²SCAN+U", "by_quantity": ["bulk modulus: r²SCAN+U, Reuss's bound at 300 K", "Grüneisen parameter: r²SCAN+U, quasi-harmonic to first order, at 300 K", "heat capacity: r²SCAN+U, quasi-harmonic to first order, at constant pressure, with the electrons' part, if any, at 300 K", "linear thermal expansion: r²SCAN+U, quasi-harmonic to first order, at 300 K; a mean over directions", "mean linear thermal expansion: r²SCAN+U, quasi-harmonic to first order; a mean over directions"], "in_general": "Phonons at a few wavevectors are calculated with the crystal pulled and pushed, after relaxing it in the chosen functional. Grüneisen's relation gives the expansion, at the volume of 0 K. Further anharmonicity and magnetic disorder are left out. For 50 simple crystals at 300 K, PBEsol and r²SCAN were typically 5–10% off measurement, and one time in ten a quarter off (Adachi, 2009; Corruccini and Gniewek, 1961; others). The DFT code gives the forces and stresses. Our own scripts take the compliance and the phonons by finite differences, and sum over the modes. Learned potentials, on structures that they relaxed, usually guide the choice of wavevectors and swelling.", "caveats": ["Learned potentials only chose its wavevectors and screened its stability.", "This first-order formula was chosen here over the full quasi-harmonic one because it matched measured expansions better, and this crystal may have been among those compared."]}, "structure": {"cell": {"a": 7.562, "b": 8.555, "c": 5.785}, "sites": [["Bi", "4g", 0.158, 0.3348, 0], ["Mn", "4e", 0, 0, 0.259], ["Mn", "4h", 0.0927, 0.6503, 0.5], ["O", "4f", 0, 0.5, 0.2859], ["O", "4g", 0.1543, 0.0561, 0], ["O", "4h", 0.1448, 0.0727, 0.5], ["O", "8i", 0.1128, 0.8004, 0.2531]], "relaxed_in": "r²SCAN+U (U = 1.7 eV on Mn)", "starting_structure": "a measured one from the Crystallography Open Database"}, "values": {"mean_linear_thermal_expansion_at_300_K_by_r²SCAN+U_in_10⁻⁶/K": 7.6, "mean_linear_thermal_expansion_from_300_to_1000_K_by_r²SCAN+U_in_10⁻⁶/K": 8.8, "mean_Grüneisen_parameter_at_300_K_by_r²SCAN+U": 1.1, "thermal_pressure_coefficient_at_300_K_by_r²SCAN+U_in_MPa/K": 2.98, "Reuss_bulk_modulus_at_300_K_by_r²SCAN+U_in_GPa": "128.4 (and 136.8 at 0 K without vibrations)", "heat_capacity_at_constant_pressure_at_300_K_by_r²SCAN+U_in_J/(K·mol_of_atoms)": 19.3, "volume_at_300_K_with_vibrations_by_r²SCAN+U_in_Å³_per_atom": "11.82 (and 11.69 without them)", "mean_linear_thermal_expansion_at_300_K_in_the_full_quasi-harmonic_approximation_by_r²SCAN+U_in_10⁻⁶/K": 7.9, "share_of_the_positive_part_of_the_expansion_at_300_K_that_modes_with_a_negative_Grüneisen_parameter_cancel_by_r²SCAN+U_in_%": 0}, "notes_on_the_results": {"notes": ["Thermal expansion, quasi-harmonic to first order, in the DFT code with r²SCAN+U. The phonons are frozen waves at 2 special wavevectors, in supercells of up to 128 atoms, with the crystal pulled and pushed by up to 0.8%. As a check, a set that samples the zone more coarsely (one special wavevector, in a supercell of 64 atoms) gives a mean coefficient of 7.7 × 10⁻⁶/K and a mean Grüneisen parameter of 1.13. Both sets were chosen by the learned potential PET-OMat, which gives 9.9 × 10⁻⁶/K for the mean coefficient, on a structure that the potential relaxed and DFT didn't.", "At 300 K the mean linear coefficient is 7.6 × 10⁻⁶/K. The mean coefficient is 3.5 at 100 K, 6.1 at 200 K, 8.3 at 400 K, 8.7 at 500 K, 9.0 at 700 K, 9.3 at 1000 K and 9.3 at 1300 K, and averages 8.8 from 300 to 1000 K. The modes and the stiffness are kept as at 0 K, so a real crystal's coefficient usually rises further when hot.", "At 300 K the coefficient is the mean Grüneisen parameter, 1.10, times the heat capacity, 2.70 J/(K cm³), over three times the bulk modulus, 131.6 GPa by Reuss's bound, all at the volume that zero-point motion gives at 0 K. The first two multiply to the thermal pressure coefficient, by which the pressure rises at fixed volume: 2.98 MPa/K. The full quasi-harmonic approximation, which lets the crystal soften as it swells and here, as a simplification, takes each frequency as a straight line in the strain, gives 7.9 × 10⁻⁶/K, and in insulators tends to overshoot.", "The lowest third of the modes, at 150 cm⁻¹ on average and with 36% of their kinetic energy on Bi, have a Grüneisen parameter of 1.44, and add 4.1 × 10⁻⁶/K to the mean coefficient. For the middle third (363 cm⁻¹, 68% on O) those are 0.81 and 1.9, and for the highest (554 cm⁻¹, 88% on O) 0.94 and 1.6. In the coarser set of wavevectors the parameters differ from these by up to 0.06, and the frequencies by up to 1%. Modes with a negative Grüneisen parameter cancel under 1% of what the rest adds. In the coarser set that share is 0%.", "Zero-point motion changes the static crystal's volume by +0.65%, and warming to 300 K by a further +0.40%, which makes 11.82 Å³ per atom. That takes the bulk modulus from the static crystal's 136.8 GPa to 128.4. The heat capacity at 300 K is 19.2 J/(K·mol of atoms) at constant volume, and 19.3 at constant pressure.", "The calculated modes' frequencies follow, in cm⁻¹ at the volume of 0 K, with each one's Grüneisen parameter under an even pressure in brackets. At q = (1/2, 0, 0), which stands for 50.0% of the zone: 62 (1.71), 62 (1.68), 62 (1.43), 62 (1.46), 72 (2.17), 73 (2.29), 87 (1.68), 87 (1.66), 100 (1.94), 100 (1.93), 114 (2.29), 115 (2.30), 119 (1.50), 119 (1.47), 2 × 129 (1.03), 159 (2.83), 161 (2.84), 176 (0.46), 177 (0.51), 181 (0.97), 181 (0.99), 195 (−0.25), 196 (−0.13), 203 (2.74), 204 (2.74), 221 (1.62), 221 (1.59), 235 (1.13), 236 (1.07), 242 (0.56), 242 (0.55), 245 (0.59), 246 (0.49), 261 (0.84), 264 (0.93), 2 × 293 (0.32), 299 (0.97), 300 (0.98), 323 (0.70), 324 (0.70), 328 (1.25), 330 (1.25), 334 (0.36), 334 (0.37), 361 (0.52), 362 (0.54), 371 (0.89), 373 (0.88), 395 (1.51), 396 (1.51), 409 (1.17), 411 (1.30), 417 (0.60), 418 (0.60), 425 (0.75), 432 (0.58), 433 (0.57), 435 (0.66), 443 (1.35), 443 (1.37), 452 (0.95), 459 (0.97), 473 (0.93), 479 (0.92), 483 (0.81), 485 (0.74), 493 (0.82), 496 (0.87), 501 (0.98), 503 (0.72), 505 (0.97), 506 (0.69), 508 (0.84), 509 (0.84), 523 (0.89), 525 (0.92), 536 (1.03), 540 (1.03), 548 (1.14), 551 (1.15), 561 (0.86), 565 (0.90), 2 × 593 (1.05), 601 (0.77), 601 (0.74), 605 (0.99), 606 (0.99), 615 (1.02), 619 (1.03), 635 (0.94), 642 (0.96), 653 (0.93), 659 (0.93). At q = (1/2, 0, 1/2), which stands for 50.0% of the zone: 72 (1.35), 72 (1.64), 76 (1.78), 76 (1.73), 84 (1.48), 84 (1.40), 90 (1.09), 90 (1.11), 91 (0.99), 92 (1.04), 111 (2.34), 111 (2.29), 122 (1.67), 122 (1.80), 142 (2.80), 143 (2.88), 168 (0.76), 169 (0.67), 172 (0.66), 172 (0.68), 194 (1.80), 195 (1.77), 205 (1.43), 207 (1.51), 2 × 210 (0.55), 219 (0.41), 219 (0.39), 234 (1.20), 234 (1.23), 237 (1.41), 238 (1.46), 257 (1.05), 259 (1.13), 273 (0.53), 273 (0.55), 291 (1.28), 291 (1.35), 304 (0.72), 304 (0.49), 305 (0.74), 305 (0.49), 325 (0.71), 326 (0.72), 329 (1.03), 330 (1.02), 342 (0.50), 342 (0.52), 366 (0.36), 366 (0.38), 381 (0.77), 382 (0.85), 403 (0.72), 403 (0.76), 422 (1.14), 422 (1.11), 448 (0.81), 454 (0.78), 455 (0.90), 455 (0.94), 456 (0.69), 457 (0.93), 464 (0.85), 465 (0.81), 467 (0.89), 468 (0.84), 471 (0.79), 477 (0.87), 496 (1.00), 498 (0.99), 505 (0.97), 505 (0.96), 509 (1.24), 510 (1.24), 520 (1.05), 521 (1.02), 2 × 532 (0.77), 551 (1.09), 552 (1.11), 552 (0.77), 556 (0.78), 573 (1.07), 573 (1.02), 573 (1.08), 575 (1.05), 599 (0.70), 600 (1.08), 600 (1.03), 601 (0.73), 622 (1.08), 629 (1.05), 639 (0.97), 645 (0.88), 646 (0.99), 647 (0.87). Here q is in the reciprocal axes of the conventional cell.", "In DFT the crystal is stable at the wavevectors that were calculated, near the volume that zero-point motion gives it, and hasn't been tested elsewhere. It is stable throughout the zone in the learned potential PET-OMat, on a structure that the potential relaxed and DFT didn't. Left out are defects, melting and other changes of phase, and any anharmonicity beyond the modes' shift with strain. The spins keep their order at 0 K, so what its loss does to the volume, which makes Invar and other magnets shrink, is left out too."]}, "run_times": {"this_calculation": ["The learned potential PET-OMat, relaxation, and quasi-harmonic phonons in supercells (32-atom unit cell): 79 s on 16 vCPUs (Intel Xeon).", "r²SCAN+U single point, 168 runs (spin-polarised): from 53 s (64 atoms, 36 k-points) to 18 min (128 atoms, 18 k-points) on 16 vCPUs, summing to 9.9 h.", "Together these used 158 vCPU-hours."]}}